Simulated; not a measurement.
{"formula": "PaSbH2", "space_group": "R-3m", "property": "Mössbauer parameters", "of": {"nucleus": "121Sb"}, "method": {"name": "r²SCAN", "program": "dft", "known_error": "In our tests its isomer shifts missed 16 measured ones by 0.5 mm/s on average, and its quadrupole couplings missed 83 measured ones of various elements, three of them Sb's, by 10% in the median."}, "notes": ["The parameters are for atoms at rest. Velocities are for the γ ray of 37.13 keV. The coupling is eQVzz, for the ground level's tabulated quadrupole moment Q of −543 mb (Stone, IAEA, INDC(NDS)-0833, 2021).", "The isomer shift is against InSb, from the density at the nucleus by a straight line that is fitted to the measured shifts of 16 sites. In our tests that line put InSb itself at +0.47 mm/s, and not at zero. How well it ranks similar crystals hasn't been tested.", "Spin–orbit coupling is left out, which can move the gradients at and beside Pa and Sb. In our tests it moved some heavy elements' by next to nothing, and Bi's in Bi₂Se₃ by over half.", "The remaining notes are on the crystal's structure and ground state.", "Few compounds of Pa have been made, so a missing competing phase is likelier than usual."], "caution": "The crystal's structure or ground state is in some doubt; see the notes after the results.", "structure": {"cell": {"a": 3.828, "c": 13.959}, "sites": [["Pa", "3a", 0, 0, 0], ["Sb", "3b", 0, 0, 0.5], ["H", "6c", 0, 0, 0.3025]], "relaxed_in": "r²SCAN", "starting_structure": "a calculated one from the Alexandria database"}, "values": {"sites": {"Sb": {"isomer_shift_mm_per_s": 0.53, "quadrupole_coupling_mm_per_s": 0.17, "Vzz_1e21_V_per_m2": -0.38, "asymmetry": 0, "Vzz_axis": "along c (towards a neighbouring H)"}}}, "ground_state": {"method": "r²SCAN", "program": "dft", "energy_above_hull_meV_per_atom": 0, "magnetic_order": "none"}, "notes_on_the_results": {"notes": ["By Löwdin's projections, Sb's valence shell holds 1.45 s and 3.30 p electrons, of which the p orbital along the axis of Vzz holds 1.06 electrons, and the two across it 1.12 each on average. These counts move charge from anions to cations, so they compare only between sites with like neighbours, and to about 0.03 electron. In our tests an imbalance of under 0.2 electron followed the gradient poorly. In a few test crystals an s electron was worth about −19 mm/s of shift, and a p electron +1.", "The remaining notes are on the crystal's structure and ground state.", "In r²SCAN, a gap as narrow as this crystal's is often half the real one, or less."]}, "run_times": {"this_property": ["r²SCAN single point with electric field gradients (4 atoms, 700 k-points): 5 s on 4 vCPUs (AMD EPYC).", "r²SCAN single point (4 atoms, 700 k-points): 3 s on 4 vCPUs (AMD EPYC).", "Together these used 32 vCPU-seconds."]}}